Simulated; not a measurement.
{"material": "amorphous Hf₀.₉Dy₀.₁O₁.₉₅ on InP", "family": "amorphous insulators on silicon, germanium and other cubic channels", "design": {"channel": "InP", "host": "Hf", "guest": "Dy", "share": 0.1, "nitrogen": 0}, "what": "one periodic stack of amorphous Hf₀.₉Dy₀.₁O₁.₉₅ and InP(001), with two interfaces", "formula": "Dy4Hf40In48O98P40", "method": "A stack is periodic, with two abrupt interfaces on InP(001), and has no native oxide, interlayer, hydrogen or fixed charge. Both of the channel's faces end in In. The insulator has just enough extra anions to take the electrons of the faces' cut bonds. The insulator was melted and quenched between the faces by the learned potential PET-MAD, with every mass set to 25 u, under restraints that keep the channel whole, its back bonds free of anions, the anions apart and the film unpolarised. Then r²SCAN relaxed it for up to about eight steps at one k-point, with the channel's inner planes held, and lined up the two sides by the potentials at their atoms. The insulator's edges are medians over 6 cells of the glass alone, which PET-MAD quenched and r²SCAN relaxed. They are from PBE0 with 1/ε∞ of exact exchange, in one snapshot of PET-MAD's zero-point and 300 K vibrations. The channel's edges are HSE06's at r²SCAN's lattice, with the valence edge raised as spin–orbit coupling raises r²SCAN's. The code is our DFT code, but for the channel's lattice and spin–orbit shift and the glass's ε∞, which are VASP's.", "check_against_measurements": {"summary": "This method failed its check, against internal photoemission from one group on 12 channels and photoemission from seven groups on silicon. Between channels, a change in the insulator's conduction edge over the channel's valence edge was 0.68 eV off (root mean square), where 0.5 was allowed and predicting no change gives 0.70. A change of insulator was 0.69 eV off for electrons, against 0.64, and 0.87 for holes, against 0.92. Without silica, both were about twice as far off as predicting no change. Against internal photoemission, the conduction edges of insulators other than silica lay 0.5 eV too low on silicon, on average, and 0.5 eV too high on germanium. Barriers for holes were 0.7 eV too high on average, and Al₂O₃'s and HfO₂'s on silicon 0.9 to 2.3 eV too high. Nine of the alloy channels weren't compared, SiGe among them. The channel's gap, which the barrier for electrons subtracts, is unchecked, as are the density, the permittivity and the bonds.", "properties": {}}, "known_limit": "Where our DFT code holds a lanthanide's 4f shell in the core, it uses pslibrary's PAW files with an added f projector. That projector was set by agreement with VASP, so a repeat in VASP isn't wholly independent.", "caveats": ["The potential feels no long-range field, and it sets where the ions near the interface end up, and so the interface's dipole. Melting eight pairs again in r²SCAN moved their mean barriers by up to 0.7 eV, and the standard errors leave that out.", "A stack has a gap if r²SCAN gives it over 0.3 eV at its one k-point. The others are averaged in, and the mean is unsound if they are the majority.", "The learned potential treated Dy as Y. DFT has Dy with its 4f shell in the core, so the edges leave out any 4f levels.", "By our own rule, a cell is partly crystallised if its cations' strongest Bragg peak is over half a perfect crystal's. Glassy ones have 0.15 to 0.4 of it, and some lie between.", "The hybrid's gaps of these glasses can miss those of real films by about 2 eV either way. Silica's is 9.9 eV against a measured 8.9 (Afanas'ev and Stesmans, 2000)."], "this_stack": {"electron_barrier_ev": 2.88, "hole_barrier_ev": 1.807, "r2scan_gap_at_one_k_point_ev": 1.584}, "mean_of_all_stacks": {"electron_barrier_ev": 2.571, "hole_barrier_ev": 2.119, "percent_with_a_gap": 100.0}, "partly_crystallised": false, "strongest_bragg_peak_of_the_cations": 0.353, "mean_atom_of_the_channel_faces": {"bonds_to_insulator_anions": 2.25, "bonds_to_insulator_cations": 0.062, "bonds_along_the_face": 0.0, "share_with_under_four_bonds": 0.0}, "largest_force_left_ev_angstrom": 0.032, "quench_ps": 13.8, "structure_from_learned_potential": {"lattice_angstrom": [[11.81, 0.0, 0.0], [0.0, 11.81, 0.0], [0.0, 0.0, 30.891]], "sites_fractional": [["In", 0.9873, 0.0028, 0.4838], ["In", 0.2774, 0.2823, 0.4848], ["In", 0.9576, 0.4369, 0.4949], ["In", 0.2706, 0.7819, 0.4852], ["In", 0.4997, 0.9994, 0.4655], ["In", 0.7102, 0.2329, 0.4798], ["In", 0.5123, 0.5081, 0.4654], ["In", 0.7651, 0.7675, 0.4822], ["P", 0.1185, 0.375, 0.4391], ["P", 0.3686, 0.1393, 0.4296], ["P", 0.123, 0.8805, 0.4366], ["P", 0.3703, 0.6382, 0.4316], ["P", 0.6336, 0.3713, 0.4242], ["P", 0.8693, 0.1271, 0.4334], ["P", 0.6319, 0.8658, 0.4282], ["P", 0.8799, 0.6162, 0.4392], ["In", 0.0, 0.2484, 0.3851], ["In", 0.2466, 0.0023, 0.3845], ["In", 0.9997, 0.7472, 0.3867], ["In", 0.2457, 0.5009, 0.3854], ["In", 0.4987, 0.2511, 0.3804], ["In", 0.7538, 0.0013, 0.3826], ["In", 0.4997, 0.7487, 0.3809], ["In", 0.7602, 0.5078, 0.3827], ["P", 0.125, 0.125, 0.3345], ["P", 0.375, 0.375, 0.3345], ["P", 0.125, 0.625, 0.3345], ["P", 0.375, 0.875, 0.3345], ["P", 0.625, 0.125, 0.3345], ["P", 0.875, 0.375, 0.3345], ["P", 0.625, 0.625, 0.3345], ["P", 0.875, 0.875, 0.3345], ["In", 0.0, 0.0, 0.2867], ["In", 0.25, 0.25, 0.2867], ["In", 0.0, 0.5, 0.2867], ["In", 0.25, 0.75, 0.2867], ["In", 0.5, 0.0, 0.2867], ["In", 0.75, 0.25, 0.2867], ["In", 0.5, 0.5, 0.2867], ["In", 0.75, 0.75, 0.2867], ["P", 0.125, 0.375, 0.2389], ["P", 0.375, 0.125, 0.2389], ["P", 0.125, 0.875, 0.2389], ["P", 0.375, 0.625, 0.2389], ["P", 0.625, 0.375, 0.2389], ["P", 0.875, 0.125, 0.2389], ["P", 0.625, 0.875, 0.2389], ["P", 0.875, 0.625, 0.2389], ["In", 0.0, 0.25, 0.1912], ["In", 0.25, 0.0, 0.1912], ["In", 0.0, 0.75, 0.1912], ["In", 0.25, 0.5, 0.1912], ["In", 0.5, 0.25, 0.1912], ["In", 0.75, 0.0, 0.1912], ["In", 0.5, 0.75, 0.1912], ["In", 0.75, 0.5, 0.1912], ["P", 0.125, 0.125, 0.1434], ["P", 0.375, 0.375, 0.1434], ["P", 0.125, 0.625, 0.1434], ["P", 0.375, 0.875, 0.1434], ["P", 0.625, 0.125, 0.1434], ["P", 0.875, 0.375, 0.1434], ["P", 0.625, 0.625, 0.1434], ["P", 0.875, 0.875, 0.1434], ["In", 0.0004, 0.9982, 0.0975], ["In", 0.2549, 0.2486, 0.097], ["In", 0.9989, 0.4943, 0.0951], ["In", 0.2605, 0.7411, 0.0976], ["In", 0.5086, 0.9912, 0.0949], ["In", 0.7574, 0.2473, 0.095], ["In", 0.4998, 0.5003, 0.0949], ["In", 0.7504, 0.7473, 0.0925], ["P", 0.1286, 0.3643, 0.0484], ["P", 0.3763, 0.1177, 0.0496], ["P", 0.1328, 0.8711, 0.0559], ["P", 0.3784, 0.6255, 0.0436], ["P", 0.6284, 0.3746, 0.0489], ["P", 0.8782, 0.1139, 0.046], ["P", 0.6313, 0.8772, 0.0389], ["P", 0.8615, 0.6045, 0.0468], ["In", 0.0287, 0.2125, 0.0016], ["In", 0.2454, 0.9944, 0.0045], ["In", 0.0132, 0.7277, 0.0184], ["In", 0.2293, 0.5102, 0.0019], ["In", 0.5358, 0.2108, 0.0099], ["In", 0.764, 0.0012, 0.9883], ["In", 0.4727, 0.7784, 0.9944], ["In", 0.7044, 0.5065, 0.9897], ["Hf", 0.6166, 0.0295, 0.8234], ["O", 0.4128, 0.5218, 0.7784], ["O", 0.2626, 0.4403, 0.943], ["O", 0.2892, 0.2994, 0.5529], ["O", 0.4182, 0.3827, 0.4952], ["Hf", 0.1607, 0.3436, 0.5914], ["O", 0.6678, 0.1414, 0.9695], ["O", 0.9084, 0.2716, 0.7887], ["Hf", 0.1558, 0.5624, 0.6654], ["O", 0.3143, 0.6275, 0.6536], ["Hf", 0.8174, 0.8539, 0.8742], ["O", 0.5524, 0.3506, 0.8778], ["Hf", 0.5069, 0.4315, 0.8241], ["O", 0.5181, 0.5153, 0.948], ["O", 0.1216, 0.827, 0.7012], ["O", 0.7714, 0.0031, 0.8505], ["O", 0.4029, 0.4569, 0.6993], ["O", 0.119, 0.6288, 0.9783], ["O", 0.0001, 0.065, 0.5487], ["O", 0.6261, 0.0857, 0.4992], ["Hf", 0.0325, 0.6496, 0.5696], ["Hf", 0.0572, 0.6724, 0.9174], ["Dy", 0.1152, 0.8702, 0.827], ["Hf", 0.6548, 0.2431, 0.9139], ["O", 0.4054, 0.2981, 0.7978], ["O", 0.742, 0.9221, 0.6136], ["O", 0.8106, 0.247, 0.8844], ["O", 0.363, 0.9406, 0.5007], ["O", 0.8349, 0.3175, 0.5156], ["O", 0.4585, 0.7523, 0.9252], ["O", 0.4954, 0.2684, 0.9501], ["O", 0.6705, 0.1592, 0.786], ["O", 0.3008, 0.2936, 0.8847], ["O", 0.4631, 0.0764, 0.7881], ["O", 0.1036, 0.0865, 0.6955], ["Hf", 0.8877, 0.9464, 0.5765], ["O", 0.8525, 0.9567, 0.9321], ["O", 0.8916, 0.0473, 0.776], ["Hf", 0.3935, 0.1639, 0.6529], ["O", 0.691, 0.7067, 0.5387], ["Hf", 0.477, 0.5252, 0.6438], ["O", 0.3257, 0.8238, 0.6161], ["O", 0.1348, 0.3162, 0.7432], ["O", 0.0106, 0.6337, 0.6867], ["O", 0.6321, 0.8949, 0.7821], ["O", 0.2343, 0.9703, 0.781], ["Hf", 0.1972, 0.4251, 0.875], ["O", 0.7488, 0.3918, 0.9411], ["O", 0.2842, 0.0179, 0.6604], ["O", 0.5936, 0.4952, 0.5246], ["O", 0.025, 0.0152, 0.8678], ["Hf", 0.6331, 0.7288, 0.8098], ["O", 0.0343, 0.2116, 0.6163], ["O", 0.9118, 0.2524, 0.6995], ["O", 0.454, 0.0723, 0.5988], ["O", 0.5855, 0.5823, 0.8489], ["O", 0.1678, 0.7087, 0.7924], ["Hf", 0.2105, 0.9609, 0.7157], ["O", 0.7602, 0.0206, 0.714], ["O", 0.3785, 0.5035, 0.588], ["O", 0.1568, 0.6962, 0.5328], ["O", 0.4771, 0.3058, 0.63], ["Hf", 0.6329, 0.7831, 0.5976], ["O", 0.6037, 0.4535, 0.6007], ["O", 0.6687, 0.244, 0.7065], ["O", 0.6673, 0.6228, 0.7645], ["O", 0.9905, 0.8259, 0.7753], ["O", 0.2981, 0.8258, 0.8417], ["Hf", 0.5584, 0.5264, 0.7337], ["Hf", 0.4172, 0.7804, 0.6701], ["Dy", 0.9049, 0.1351, 0.8395], ["O", 0.1477, 0.5208, 0.5905], ["O", 0.7939, 0.0985, 0.5643], ["Dy", 0.3117, 0.6374, 0.8222], ["O", 0.992, 0.802, 0.9595], ["O", 0.2351, 0.2164, 0.6336], ["O", 0.1893, 0.5435, 0.7285], ["Hf", 0.0702, 0.2498, 0.6864], ["O", 0.3042, 0.0464, 0.8964], ["O", 0.1735, 0.5979, 0.8796], ["Hf", 0.3016, 0.3988, 0.7469], ["Hf", 0.4188, 0.3989, 0.9219], ["O", 0.1263, 0.397, 0.6569], ["O", 0.5763, 0.1324, 0.8752], ["O", 0.8032, 0.3284, 0.6091], ["O", 0.8992, 0.5498, 0.5474], ["O", 0.874, 0.8831, 0.5149], ["O", 0.4938, 0.6841, 0.6112], ["O", 0.1733, 0.8496, 0.9108], ["O", 0.1243, 0.7064, 0.6219], ["Hf", 0.1445, 0.0634, 0.6189], ["Hf", 0.9918, 0.7976, 0.6581], ["O", 0.203, 0.4362, 0.8096], ["O", 0.3691, 0.2462, 0.716], ["Hf", 0.6164, 0.0844, 0.5664], ["Hf", 0.4779, 0.3777, 0.5575], ["Hf", 0.6453, 0.0108, 0.6688], ["O", 0.9764, 0.7909, 0.8766], ["O", 0.8001, 0.7926, 0.8121], ["Hf", 0.3796, 0.9281, 0.5666], ["O", 0.5067, 0.6525, 0.6939], ["O", 0.6574, 0.1415, 0.6291], ["Hf", 0.0345, 0.3898, 0.7907], ["Hf", 0.5814, 0.6457, 0.9117], ["O", 0.4632, 0.7439, 0.7978], ["O", 0.5886, 0.3808, 0.7698], ["O", 0.6206, 0.4574, 0.6802], ["Hf", 0.9044, 0.3852, 0.91], ["O", 0.5591, 0.9143, 0.5595], ["O", 0.9764, 0.5396, 0.7792], ["O", 0.6836, 0.662, 0.962], ["O", 0.8713, 0.8191, 0.7016], ["Hf", 0.3465, 0.8912, 0.9009], ["O", 0.9982, 0.3097, 0.9498], ["O", 0.0324, 0.3654, 0.8591], ["O", 0.0991, 0.0597, 0.9721], ["O", 0.2308, 0.0093, 0.5708], ["O", 0.5865, 0.249, 0.5523], ["O", 0.5096, 0.0878, 0.6964], ["Hf", 0.2954, 0.6642, 0.5861], ["Hf", 0.9001, 0.2359, 0.5705], ["O", 0.3614, 0.9032, 0.9704], ["Hf", 0.3981, 0.9012, 0.7919], ["O", 0.9449, 0.5491, 0.9148], ["Hf", 0.8363, 0.8925, 0.758], ["Hf", 0.8067, 0.1794, 0.7411], ["O", 0.4759, 0.9423, 0.8516], ["Hf", 0.6569, 0.3158, 0.643], ["O", 0.7233, 0.6469, 0.6157], ["O", 0.3706, 0.7533, 0.5403], ["Hf", 0.7238, 0.5497, 0.5653], ["Hf", 0.0365, 0.9458, 0.9275], ["Dy", 0.3932, 0.1573, 0.8547], ["O", 0.0365, 0.3371, 0.5476], ["O", 0.6733, 0.7718, 0.8794], ["O", 0.3656, 0.8668, 0.724], ["O", 0.0068, 0.9563, 0.6278], ["O", 0.3751, 0.4943, 0.866], ["O", 0.56, 0.866, 0.6553], ["Hf", 0.5202, 0.2133, 0.7489], ["O", 0.9304, 0.7734, 0.5935], ["Hf", 0.0488, 0.6721, 0.7514]]}, "structure_after_r2scan": {"lattice_angstrom": [[11.81, 0.0, 0.0], [0.0, 11.81, 0.0], [0.0, 0.0, 30.891]], "sites_fractional": [["In", 0.9793, 0.0111, 0.478], ["In", 0.2815, 0.2834, 0.4834], ["In", 0.9617, 0.4449, 0.4927], ["In", 0.2523, 0.7859, 0.4823], ["In", 0.4983, 0.9949, 0.4658], ["In", 0.6989, 0.2413, 0.4858], ["In", 0.5106, 0.5129, 0.4642], ["In", 0.7668, 0.77, 0.4803], ["P", 0.1205, 0.3751, 0.4378], ["P", 0.372, 0.1393, 0.4293], ["P", 0.1176, 0.8904, 0.4322], ["P", 0.3653, 0.6415, 0.4316], ["P", 0.6334, 0.3744, 0.4249], ["P", 0.8576, 0.1379, 0.4321], ["P", 0.6308, 0.8652, 0.4269], ["P", 0.8813, 0.6174, 0.4383], ["In", 0.9991, 0.2484, 0.3853], ["In", 0.2496, 0.0055, 0.3836], ["In", 0.9998, 0.748, 0.3863], ["In", 0.2458, 0.5004, 0.3855], ["In", 0.5012, 0.253, 0.3808], ["In", 0.7532, 0.0025, 0.3825], ["In", 0.4978, 0.7471, 0.3809], ["In", 0.7605, 0.508, 0.383], ["P", 0.125, 0.125, 0.3345], ["P", 0.375, 0.375, 0.3345], ["P", 0.125, 0.625, 0.3345], ["P", 0.375, 0.875, 0.3345], ["P", 0.625, 0.125, 0.3345], ["P", 0.875, 0.375, 0.3345], ["P", 0.625, 0.625, 0.3345], ["P", 0.875, 0.875, 0.3345], ["In", 0.0, 0.0, 0.2867], ["In", 0.25, 0.25, 0.2867], ["In", 0.0, 0.5, 0.2867], ["In", 0.25, 0.75, 0.2867], ["In", 0.5, 0.0, 0.2867], ["In", 0.75, 0.25, 0.2867], ["In", 0.5, 0.5, 0.2867], ["In", 0.75, 0.75, 0.2867], ["P", 0.125, 0.375, 0.2389], ["P", 0.375, 0.125, 0.2389], ["P", 0.125, 0.875, 0.2389], ["P", 0.375, 0.625, 0.2389], ["P", 0.625, 0.375, 0.2389], ["P", 0.875, 0.125, 0.2389], ["P", 0.625, 0.875, 0.2389], ["P", 0.875, 0.625, 0.2389], ["In", 0.0, 0.25, 0.1912], ["In", 0.25, 0.0, 0.1912], ["In", 0.0, 0.75, 0.1912], ["In", 0.25, 0.5, 0.1912], ["In", 0.5, 0.25, 0.1912], ["In", 0.75, 0.0, 0.1912], ["In", 0.5, 0.75, 0.1912], ["In", 0.75, 0.5, 0.1912], ["P", 0.125, 0.125, 0.1434], ["P", 0.375, 0.375, 0.1434], ["P", 0.125, 0.625, 0.1434], ["P", 0.375, 0.875, 0.1434], ["P", 0.625, 0.125, 0.1434], ["P", 0.875, 0.375, 0.1434], ["P", 0.625, 0.625, 0.1434], ["P", 0.875, 0.875, 0.1434], ["In", 0.9984, 0.9998, 0.0971], ["In", 0.2536, 0.2501, 0.0968], ["In", 0.9975, 0.4961, 0.0949], ["In", 0.2581, 0.7428, 0.097], ["In", 0.5075, 0.9915, 0.0942], ["In", 0.7562, 0.2485, 0.0945], ["In", 0.4991, 0.5008, 0.0942], ["In", 0.7494, 0.7477, 0.0922], ["P", 0.1261, 0.3651, 0.0474], ["P", 0.376, 0.1203, 0.0486], ["P", 0.1285, 0.8714, 0.0546], ["P", 0.375, 0.6266, 0.0423], ["P", 0.6298, 0.3773, 0.0474], ["P", 0.8746, 0.1129, 0.0443], ["P", 0.6283, 0.8756, 0.0368], ["P", 0.8602, 0.6054, 0.0456], ["In", 0.0263, 0.2129, 0.001], ["In", 0.2417, 0.998, 0.0047], ["In", 0.0097, 0.7294, 0.0149], ["In", 0.2244, 0.5121, 0.0004], ["In", 0.5389, 0.2109, 0.0089], ["In", 0.7628, 0.9987, 0.9854], ["In", 0.4643, 0.7811, 0.9927], ["In", 0.7076, 0.509, 0.9874], ["Hf", 0.6125, 0.0392, 0.8239], ["O", 0.4164, 0.5229, 0.7773], ["O", 0.2647, 0.4412, 0.9422], ["O", 0.2956, 0.2998, 0.5511], ["O", 0.421, 0.3854, 0.4942], ["Hf", 0.1693, 0.3534, 0.5886], ["O", 0.6654, 0.1381, 0.9666], ["O", 0.9106, 0.2725, 0.7867], ["Hf", 0.159, 0.572, 0.6632], ["O", 0.3198, 0.6333, 0.6562], ["Hf", 0.8227, 0.8617, 0.869], ["O", 0.5626, 0.3653, 0.8792], ["Hf", 0.5093, 0.4328, 0.8241], ["O", 0.5181, 0.5277, 0.9471], ["O", 0.1361, 0.8553, 0.6918], ["O", 0.7678, 0.0138, 0.8488], ["O", 0.4077, 0.4584, 0.6987], ["O", 0.1146, 0.629, 0.9752], ["O", 0.9958, 0.076, 0.5416], ["O", 0.6261, 0.0798, 0.4987], ["Hf", 0.0344, 0.6563, 0.5649], ["Hf", 0.0549, 0.6715, 0.9135], ["Dy", 0.1208, 0.8665, 0.8253], ["Hf", 0.655, 0.247, 0.9128], ["O", 0.4072, 0.3023, 0.7959], ["O", 0.7341, 0.9348, 0.6052], ["O", 0.8085, 0.2493, 0.8812], ["O", 0.3567, 0.9402, 0.4988], ["O", 0.841, 0.3225, 0.5132], ["O", 0.4676, 0.7632, 0.9237], ["O", 0.4993, 0.2755, 0.9501], ["O", 0.6747, 0.159, 0.7839], ["O", 0.3077, 0.2951, 0.8837], ["O", 0.4627, 0.085, 0.7868], ["O", 0.1134, 0.0993, 0.693], ["Hf", 0.8905, 0.9571, 0.5718], ["O", 0.8528, 0.958, 0.9284], ["O", 0.9052, 0.0522, 0.773], ["Hf", 0.4009, 0.1712, 0.6511], ["O", 0.6887, 0.7106, 0.5362], ["Hf", 0.4874, 0.5235, 0.6439], ["O", 0.3397, 0.8293, 0.6168], ["O", 0.1392, 0.322, 0.7404], ["O", 0.0211, 0.6518, 0.6854], ["O", 0.5909, 0.8995, 0.7862], ["O", 0.2387, 0.9734, 0.7814], ["Hf", 0.199, 0.4225, 0.875], ["O", 0.7519, 0.3879, 0.941], ["O", 0.2958, 0.0295, 0.6593], ["O", 0.5954, 0.4982, 0.5232], ["O", 0.0147, 0.0044, 0.8646], ["Hf", 0.6312, 0.7344, 0.8077], ["O", 0.044, 0.2185, 0.6131], ["O", 0.9151, 0.2553, 0.6968], ["O", 0.456, 0.0777, 0.5953], ["O", 0.5859, 0.5879, 0.8468], ["O", 0.1679, 0.7029, 0.7935], ["Hf", 0.2233, 0.9763, 0.7154], ["O", 0.7632, 0.0244, 0.7131], ["O", 0.3862, 0.4989, 0.5892], ["O", 0.1129, 0.7038, 0.5156], ["O", 0.4882, 0.3099, 0.6274], ["Hf", 0.6323, 0.7871, 0.5954], ["O", 0.6147, 0.4546, 0.5993], ["O", 0.675, 0.2472, 0.7051], ["O", 0.6722, 0.6306, 0.7623], ["O", 0.0029, 0.8218, 0.7683], ["O", 0.3018, 0.8215, 0.841], ["Hf", 0.5645, 0.5291, 0.7336], ["Hf", 0.4243, 0.7836, 0.6711], ["Dy", 0.9053, 0.1368, 0.8379], ["O", 0.1652, 0.5325, 0.5846], ["O", 0.7954, 0.1086, 0.5615], ["Dy", 0.3142, 0.6354, 0.823], ["O", 0.9888, 0.8025, 0.9556], ["O", 0.2434, 0.2296, 0.633], ["O", 0.1879, 0.549, 0.7266], ["Hf", 0.073, 0.2612, 0.6834], ["O", 0.2803, 0.0448, 0.8938], ["O", 0.1751, 0.5949, 0.8787], ["Hf", 0.3089, 0.3979, 0.7468], ["Hf", 0.4233, 0.4054, 0.9219], ["O", 0.1222, 0.41, 0.6528], ["O", 0.5655, 0.1471, 0.8721], ["O", 0.8127, 0.3269, 0.6077], ["O", 0.8996, 0.5542, 0.5462], ["O", 0.8694, 0.8923, 0.5107], ["O", 0.4934, 0.6824, 0.608], ["O", 0.1658, 0.8438, 0.906], ["O", 0.1349, 0.713, 0.6168], ["Hf", 0.1511, 0.0729, 0.6207], ["Hf", 0.0054, 0.8124, 0.6529], ["O", 0.2059, 0.4351, 0.8089], ["O", 0.3752, 0.249, 0.7144], ["Hf", 0.6199, 0.0768, 0.5654], ["Hf", 0.4858, 0.3783, 0.5563], ["Hf", 0.6496, 0.0148, 0.6674], ["O", 0.9712, 0.7797, 0.8699], ["O", 0.7928, 0.8182, 0.8035], ["Hf", 0.3734, 0.9319, 0.5651], ["O", 0.5165, 0.6534, 0.6918], ["O", 0.6587, 0.1449, 0.6273], ["Hf", 0.0393, 0.3849, 0.7904], ["Hf", 0.588, 0.6526, 0.9095], ["O", 0.4608, 0.737, 0.7966], ["O", 0.5944, 0.384, 0.77], ["O", 0.6266, 0.4586, 0.6799], ["Hf", 0.9046, 0.3817, 0.9084], ["O", 0.5508, 0.9107, 0.5563], ["O", 0.9753, 0.5311, 0.778], ["O", 0.7033, 0.6588, 0.9547], ["O", 0.8779, 0.8367, 0.692], ["Hf", 0.3402, 0.895, 0.8995], ["O", 1.0, 0.3062, 0.9477], ["O", 0.0367, 0.3568, 0.8577], ["O", 0.0958, 0.0594, 0.9706], ["O", 0.2274, 0.0144, 0.5709], ["O", 0.5955, 0.2497, 0.5474], ["O", 0.5164, 0.0919, 0.6949], ["Hf", 0.3098, 0.6621, 0.5894], ["Hf", 0.9091, 0.2403, 0.5666], ["O", 0.3513, 0.9039, 0.9686], ["Hf", 0.4067, 0.8987, 0.7918], ["O", 0.9469, 0.5441, 0.9107], ["Hf", 0.86, 0.899, 0.7512], ["Hf", 0.8116, 0.1833, 0.7396], ["O", 0.4629, 0.9578, 0.854], ["Hf", 0.6686, 0.3175, 0.6419], ["O", 0.7253, 0.6543, 0.6136], ["O", 0.3402, 0.7568, 0.5394], ["Hf", 0.7269, 0.5555, 0.5635], ["Hf", 0.037, 0.9469, 0.9258], ["Dy", 0.3803, 0.1504, 0.8518], ["O", 0.0444, 0.348, 0.5451], ["O", 0.6802, 0.777, 0.8744], ["O", 0.373, 0.8735, 0.7235], ["O", 0.0076, 0.9728, 0.6229], ["O", 0.377, 0.4935, 0.8654], ["O", 0.568, 0.8671, 0.6546], ["Hf", 0.5253, 0.2158, 0.7482], ["O", 0.9383, 0.7853, 0.5895], ["Hf", 0.0559, 0.6576, 0.7514]]}, "definitions": "The barrier for holes is the channel's valence edge less the insulator's, and that for electrons is the insulator's conduction edge less the channel's. By our own rule, the glass's valence edge passes over one filled level for every 20 anions, which in oxides usually puts it 0.2 to 0.7 eV under the highest, and with nitrogen can put it further. Its conduction edge passes over up to as many empty levels that are spread over fewer than ten atoms.", "run_times": ["r²SCAN and HSE06 on the channel's crystal in our DFT code (8 atoms): 28 s on 16 vCPUs (AMD EPYC).", "melt, quench and vibrations of the glass with PET-MAD, 6 runs (103 atoms): 875 to 1,876 s each on 4 vCPUs (AMD EPYC, Intel Xeon).", "r²SCAN relaxation of the glass in our DFT code, 6 runs (103 atoms): 170 to 494 s each on 16 vCPUs (AMD EPYC, Intel Xeon).", "levels of the glass in our DFT code, once with HSE06 and twice with dielectric-dependent PBE0, 6 runs (103 atoms): 437 to 1,045 s each on 16 vCPUs (AMD EPYC, Intel Xeon).", "melt and quench of the insulator on the channel with PET-MAD, 10 runs (230 atoms): 930 to 1,713 s each on 16 vCPUs (AMD EPYC, Intel Xeon).", "r²SCAN relaxation of the stack in our DFT code, 10 runs (230 atoms): 252 to 685 s each on 16 vCPUs (AMD EPYC, Intel Xeon)."]}